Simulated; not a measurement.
{"formula": "Ni2InSe3", "space_group": "P-3m1", "property": "magnetic ground state among collinear orders", "method": {"name": "r²SCAN", "program": "dft", "known_error": "On metals of V to Ni other than oxides and halides in our tests, it told rightly whether a magnet has a net moment or is an antiferromagnet in 82 of 96, made strong magnets' net moments 14% too large on average, and gave moments to 13 of 22 that have no magnetic order. Its competing phases and elements may have used any of our builds. Put on one zero, their energies agreed within 0.13 meV per atom in nine of ten, but about one magnetic run in fifty ended in another state."}, "notes": ["The moments are spins alone, and a site's is that within a sphere whose radius is about 0.4 of its atom's shortest bond.", "A label such as Ni1 counts that element's sites, in the structure's order.", "Plain r²SCAN's moments in the antiferromagnetic metals that we tested were about right where the measured ones are large, but 1 to 2 μB too high where those are about 2 μB or less. Plain r²SCAN also gives moments, small or large, to many metals that have no magnetic order.", "Without a U, r²SCAN can turn an insulating sulfide or selenide with moments into a metal, as r²SCAN did GaV₄S₈ in our tests, though most such metals had no gap in HSE06 either."], "caution": "Some of these results are doubtful; see the notes after them.", "values": {"magnetic_order": "antiferromagnetic", "kind_of_order_is_decided_in_this_method": false, "net_moment_μB_per_formula_unit": 0.0, "site_moments_μB": {"Ni1": [1.02, -1.02], "Ni2": [0.03, -0.03, 0.0]}, "list_of_orders": [{"order": "the ground state's order (spins opposed in none of the Ni1–Ni1 pairs at 5.27 Å and 2/3 at 7.08 Å)", "energy_meV_per_magnetic_atom": -31}, {"order": "spins opposed in all of the Ni1–Ni1 pairs at 5.27 Å and 2/3 at 7.08 Å (0.7 μB on Ni)", "energy_meV_per_magnetic_atom": -24}, {"order": "spins opposed in all of the Ni1–Ni1 pairs at 5.27 Å and none at 7.08 Å (0.3 μB on Ni)", "energy_meV_per_magnetic_atom": -0.3}, {"order": "parallel spins (no moment on Ni)", "energy_meV_per_magnetic_atom": 0}]}, "structure": {"cell": {"a": 7.129, "c": 5.191}, "sites": [["Ni", "1a", 0, 0, 0], ["Ni", "3e", 0.5, 0, 0], ["In", "2d", "1/3", "2/3", 0.3521], ["Se", "6i", 0.174, 0.826, 0.7669]], "relaxed_in": "r²SCAN", "starting_structure": "a calculated one from the Alexandria database"}, "ground_state": {"method": "r²SCAN", "program": "dft", "energy_above_hull_meV_per_atom": 56}, "notes_on_the_results": {"notes": ["By their coarse meshes of k-points, the list's energies can be several meV off.", "The magnetic order is undecided, since the states that were compared may fill their orbitals differently. The values are for the one that ends lowest. Spins are parallel out to 5.19 Å, and opposed in 2/3 of the Ni1–Ni1 pairs at 7.13 Å and in 2/3 at 8.82 Å. The spins form alternating (100) layers, 6.2 Å apart.", "This is the lowest state found from ten collinear starts. The list's distances and energies, per magnetic atom, are from rougher runs with fewer k-points, on the structure to which parallel spins first relaxed. With the two compared states relaxed and with the full k-points, this state lies 65 meV per magnetic atom below parallel spins. The list leaves out the state without moments, which lies at +1.2. The atoms that count as magnetic here are 1/4 of the Ni.", "This order ends lower than in the list, after a relaxation that strains the crystal by up to 1.5% and shifts atoms by up to 0.04 Å.", "This order drops a symmetry axis through the Ni ions, whose partly filled d level can then take a filling of its orbitals that parallel spins may have missed. So its difference from parallel spins may not be a coupling of the spins, and the order is in doubt.", "Parallel spins gain 13.3 meV per magnetic atom over the state without moments, to which they first led, when they are relaxed from the opposed order's symmetrised structure and larger moments. The comparison of the orders is with that state."]}}